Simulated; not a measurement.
{"material": "amorphous Si₇₀B₂₃Ca₇ oxynitride with 19% N", "nominal_atomic_percent": {"B": 8.65, "Ca": 2.63, "N": 11.85, "O": 50.52, "Si": 26.34}, "how_its_cells_were_made": "The learned potential PET-MAD-S 1.6 cooled 6 melts of about 101 atoms (starting temperature 4000 to 4500 K) at 110 to 120 K/ps, with its pressure corrected to DFT's, to 45% of their starting temperature, and then to 300 K in a few ps. VASP, in r²SCAN+rVV10 without spin, then relaxed each glass's atoms and volume at 0 K. Springs kept the hot anions from pairing. So fast a quench leaves more disorder than a real glass has, and the composition may really crystallise or unmix.", "caution": "Some of these results are doubtful; see the notes after them.", "cells": 6, "density": {"method": "The volume that VASP's r²SCAN+rVV10 gave after the learned potential's quench.", "known_error": "It was 4% from the measured density (root mean square) in 45 oxide glasses and dense films.", "caution": "Some of these results are doubtful; see the notes after them.", "g_per_cm3": 2.37, "notes_on_the_results": {"caution": ["In cell 3, 8.8% of the volume lies over 2.2 Å from any atom, where another cell of this glass has 2%. Such holes can put the density, the conductivity and the dielectric constants far under a dense film's."]}}, "thermal_conductivity": {"method": "Calculated by the harmonic theory of Allen and Feldman, in r²SCAN+rVV10 without spin, by our plane-wave PAW DFT code. That relaxed each cell's atoms again at its volume, to 0.003 eV/Å, and found its force constants by perturbation theory, at 500 eV and Γ. They were interpolated to 4×4×4 wavevectors, with the long-ranged forces of the Born charges. A mode's diffusivity sums its couplings to the others by the heat flux, and we gave that sum's delta function a Gaussian's standard deviation of 1.6 to 1.7 meV, which is four spacings of the lower half of the modes. The modes have Bose–Einstein statistics, and the structure is frozen at every temperature. Anharmonicity, the long free paths of sound waves, any electrons' heat and a film's interfaces are left out.", "known_error": "It usually reads low, and it failed its check on films. For about 55 bulk oxide glasses at room temperature, it gave a median 0.8 of the measured value, and 0.65 to 1.1 for eight in ten. About a quarter of those were measured as diffusivities, which we multiplied by our own heat capacities. For 19 oxide and nitride films the median was 0.8 too, but that range was 0.5 to 1.6, and it predicted the changes between one laboratory's films no better than assuming none. In–Zn and In–Ga–Zn oxides read 0.45 to 0.75, and no oxide of Hf or Zr could be checked. Other temperatures are nearly unchecked, and the cold values can be much lower still, as Si₃N₄'s was at 100 K.", "numerical_tests": "In tests on three to fourteen oxide cells each, other k-points, a higher cutoff or HSE06 moved the value at 300 K by under 2%. Twice the atoms moved Al₂O₃'s by 2%, and SiO₂'s by −1 ± 8%. VASP's force constants, with our own sum, agreed within 3% in two cells.", "cautions": ["Some of these results are doubtful; see the notes after them."], "at_300_k_w_per_m_k": 0.852, "its_standard_error_over_the_cells": 0.02, "by_cell_at_300_k_w_per_m_k": {"1": 0.926, "2": 0.845, "3": 0.825, "4": 0.807, "5": 0.905, "6": 0.805}, "thermal_diffusivity_at_300_k_mm2_per_s": 0.481, "by_temperature_w_per_m_k": {"100 K": 0.403, "150 K": 0.571, "200 K": 0.693, "250 K": 0.783, "300 K": 0.852, "400 K": 0.948, "500 K": 1.01, "600 K": 1.05}, "notes_on_the_results": {"cautions": ["In cell 5, some interpolated modes away from Γ are imaginary, and are left out."]}}, "minimum_thermal_conductivity": {"method": "Cahill and Pohl's formula, for comparison, with the speeds of sound from Voigt's averages of VASP's r²SCAN+rVV10 elastic constants. For those a learned potential proposed how the ions follow a strain.", "known_error": "For about 75 oxides and nitrides, the value at 300 K was a median 1.0 times the measured one, and 0.7 to 1.6 for eight in ten. Such cells' Young's moduli average about a fifth under the measured ones, so the speeds are probably a tenth low.", "longitudinal_and_transverse_speeds_km_per_s": [6.27, 3.6], "at_300_k_w_per_m_k": 1.1, "at_high_temperature_w_per_m_k": 1.3}, "thermodynamics": {"method": "Our harmonic sums over the same r²SCAN+rVV10 modes of our DFT code, at constant volume.", "known_error": "They weren't checked against measurements. They leave out anharmonicity, expansion, the glass transition and the configurational entropy.", "heat_capacity_j_per_g_k": {"100 K": 0.258, "150 K": 0.408, "200 K": 0.539, "250 K": 0.651, "300 K": 0.747, "400 K": 0.895, "500 K": 0.999, "600 K": 1.07}, "vibrational_entropy_at_300_k_j_per_k_and_mole_of_atoms": 13.3, "zero_point_energy_mev_per_atom": 109.0}, "vibrations": {"method": "Our sums over the same harmonic r²SCAN+rVV10 modes and Allen–Feldman diffusivities of our DFT code, with the cells pooled. A participation ratio is 1 where all atoms share a mode's energy equally.", "known_error": "They weren't checked against measurements. In four cells of various glasses, VASP's wavenumbers agreed within about 5 cm⁻¹ (root mean square). So small a cell describes the lowest band poorly, and overstates a localised mode's participation ratio.", "columns": ["per cent of the modes", "their mean diffusivity in mm²/s", "per cent of the conductivity at 300 K", "their mean participation ratio at Γ", "per cent of the infrared intensity at Γ, by the Born charges of every cell"], "by_wavenumber_per_cm": {"0 to 100": [5.4, 0.873, 16.9, 0.35, 0.2], "100 to 200": [11.2, 0.657, 25.4, 0.39, 0.7], "200 to 300": [11.3, 0.548, 19.9, 0.43, 1.1], "300 to 400": [11.8, 0.469, 16.0, 0.47, 3.0], "400 to 500": [10.3, 0.36, 9.4, 0.44, 6.8], "500 to 600": [6.4, 0.278, 3.7, 0.36, 3.1], "600 to 700": [6.9, 0.265, 3.1, 0.26, 3.5], "700 to 800": [7.1, 0.256, 2.5, 0.29, 5.3], "800 to 900": [6.3, 0.15, 1.0, 0.22, 9.9], "900 to 1000": [5.2, 0.138, 0.6, 0.15, 13.8], "1000 to 1100": [6.6, 0.185, 0.7, 0.18, 22.6], "1100 to 1200": [5.1, 0.235, 0.6, 0.16, 8.6], "1200 to 1300": [2.6, 0.148, 0.1, 0.08, 7.6], "1300 to 1400": [1.8, 0.209, 0.1, 0.06, 7.2], "1400 to 1500": [1.5, 0.098, 0.0, 0.05, 3.8], "1500 to 1600": [0.2, 0.068, 0.0, 0.03, 0.7], "1800 to 1900": [0.2, 0.184, 0.0, 0.02, 1.6], "1900 to 2000": [0.1, 0.026, 0.0, 0.02, 0.6]}}, "dielectric_response": {"method": "Perturbation theory in r²SCAN+rVV10 by our DFT code, on a shifted 2×2×2 mesh, with the ions' part from the harmonic modes at Γ. One soft mode can dominate that part in a cell, so these are medians over every cell.", "known_error": "These weren't themselves checked against measurements. In 356 oxide cells both constants were a median 2% above those of a method in VASP, whose static constant erred by about 25% against measured oxides. That one was 1.6 to 1.8 times too high for five of nine films with much La or Zr, and only 0.4 to 0.6 of the four highest measured constants, those of Nb₂O₅, SrTa₂O₆, LaLuO₃ and a bismuth borate.", "electronic_dielectric_constant": 2.5, "static_dielectric_constant": 5.23, "mean_born_charges_e": {"B": 2.12, "Ca": 2.39, "N": -2.0, "O": -1.69, "Si": 3.2}}, "notes_on_the_results": {"caution": ["In these cells, as last relaxed in r²SCAN+rVV10 by our DFT code, boron has only two neighbours within 2 Å at 5 of 52 sites. The learned potential's fast quench often leaves such atoms, which a real glass needn't have. In r²SCAN+rVV10, cells with them typically have a harmonic mode at 1,800 to 2,100 cm⁻¹, which cells without them lack."]}, "run_times": ["r²SCAN+rVV10 relaxation, perturbation theory with a field and Allen–Feldman sums in our DFT code, 6 runs (101 atoms): 379 to 441 s each on 16 vCPUs (AMD EPYC)."]}